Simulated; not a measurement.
{"formula": "NaLi2AuO2", "space_group": "Pnnm", "property": "refractive index and optical absorption", "method": {"name": "r²SCAN by independent particles, moved to HSE06's gap, without excitons, local fields, phonons or spin–orbit coupling", "program": "dft", "known_error": "In our tests on 54 crystals with direct gaps over 1.2 eV, it missed the refractive index measured below the gap by 3% on average, while Abbe numbers were about a quarter too high, and absorption near the edge was often only half the measured."}, "notes": ["If p, d or f levels of Au form a band edge, spin–orbit coupling mixes them, which can brighten a weak or forbidden transition, though not one that parity forbids, and can shrink the spread between polarisations.", "The onsets share the error of HSE06's gap. In our tests on 150 semiconductors to which it gave 1 to 4 eV, HSE06 missed the measured gap by 0.3 eV on average, and was up to about 1 eV too narrow in ionic ones.", "Coordinates of k are in the reciprocal axes of the conventional cell.", "The remaining notes are on the crystal's structure and ground state.", "In our tests on compounds of Rh, Ir, Pd, Pt or Au with oxygen or a halogen, the gap in r²SCAN was typically 30 to 50% narrower than HSE06's, which may itself be too wide.", "With spin–orbit coupling a gap in r²SCAN is usually too narrow, so it needn't be nearer the real one than the gap without."], "caution": "Some of these results are doubtful; see the notes after them.", "structure": {"cell": {"a": 4.886, "b": 9.166, "c": 3.275}, "sites": [["Na", "2a", 0, 0, 0], ["Li", "4g", 0.3743, 0.2364, 0], ["Au", "2c", 0, 0.5, 0], ["O", "4g", 0.2866, 0.6592, 0]], "relaxed_in": "r²SCAN", "starting_structure": "a calculated one, made by putting other elements into a structure from the Materials Project or the Crystallography Open Database and relaxing it with the learned potential PET-OMat"}, "values": {"refractive_index_at_long_wavelengths": 2.07, "electronic_permittivity": 4.27, "refractive_index_at_589_nm": 2.15, "refractive_index_at_589_nm_by_polarisation": {"along a": 2.07, "along b": 2.13, "along c": 2.25}, "birefringence_at_long_wavelengths": 0.124, "birefringence_at_589_nm": 0.18, "abbe_number": 17, "onset_of_direct_absorption_at_1_per_μm_eV": 4.17, "onset_above_band_gap_eV": 0.56, "onset_of_direct_absorption_at_10_per_μm_eV": 4.37, "direct_absorption_at_589_nm_per_μm": 0, "efficiency_of_an_ideal_solar_cell_0.5_μm_thick_by_direct_absorption_percent": 0.0}, "ground_state": {"method": "r²SCAN", "program": "dft", "energy_above_hull_meV_per_atom": 15, "magnetic_order": "none"}, "notes_on_the_results": {"notes": ["Every transition is moved up by 1.02 eV, which makes the least direct gap 3.86 eV, as in HSE06. The band gap in HSE06 is 3.60 eV, and without phonons nothing is absorbed between the two.", "The transition across r²SCAN's least direct gap, at a point near k = (0, 0.3, 0), is forbidden or nearly so: its Kane energy 2|p|²/m is under 0.01 eV. The first transition at that point whose mean Kane energy is 1 eV or more lies 0.47 eV higher.", "Direct absorption that is under 1 per μm, but can still matter in a thick piece, begins at the least direct gap of 3.86 eV.", "Some polarisation reaches 1 per μm at 4.14 eV, and at 4.32 eV all of them do, a spread of 0.18 eV. By axis, it is first reached at 4.18 eV along a, 4.14 eV along b and 4.32 eV along c.", "Up to 11 eV, the mean ε₂, smoothed by 0.1 eV, has peaks of 7.3 at 4.6 eV, 5.8 at 6.8 eV and 3.5 at 8.6 eV.", "Spin–orbit coupling, which is left out, narrows the least direct gap by 0.45 eV, and may move the onsets by as much."]}, "run_times": {"this_property": ["HSE06 single point with band energies (12 atoms, 64 k-points, bands at 2 k-points): 14 s on 16 vCPUs (Intel Xeon).", "r²SCAN single point with independent-particle optics (12 atoms, 126 k-points, 63-point k-mesh for the optics, 80 bands, k·p interpolation between the k-points): 50 s on 4 vCPUs (Intel Xeon).", "r²SCAN single point with independent-particle optics (12 atoms, 126 k-points, 1 k-point for the optics, 19 empty bands): 16 s on 4 vCPUs (Intel Xeon).", "Together these used 8.1 vCPU-minutes."]}}